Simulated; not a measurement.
{"formula": "IrPt6Zn", "space_group": "C2/m", "property": "orbital make-up of the electronic states", "method": {"name": "r²SCAN, with Löwdin's projections of the states", "program": "our DFT code", "known_error": "In our tests on 61 crystals, our DFT code and VASP agreed within 0.05 eV on a centre and 1 point on a share nine times in ten, but another choice of orbitals often changes a share by 10 to 60% of itself, and typically moves a centre by 0.1 eV, or by 0.3 for an early metal's d and 0.7 for a metal's p."}, "notes": ["Our DFT code projects the states on free atoms' orbitals, made orthogonal by Löwdin's method, and our own script averages over energy, so counts and shares are approximate.", "A shell's centre is the mean energy of the middle 80% of its filled states, over all its element's atoms, and its marks are the means around their 10% and 90% points. Its count includes its share of the bonds, so a formally empty shell has one too.", "In our tests against measurement (in arXiv:1505.05245 and arXiv:2007.11150), r²SCAN put the d states of Zn and Cd 1.6 to 3.2 eV too high.", "Energies are from the Fermi level, and states are counted down to −12 eV, or −17 for Zn 3d. A shell may have gaps between its marks, so its centre is a mean and needn't be a level. Weight in a distant band can pull a mark far out, and the centre too.", "Densities of states are of both spins, and are converged to about 5%, except beside narrow peaks and in dips. Those at the Fermi level are averaged over about 0.1 eV, so beside a steep edge they take in its tail.", "The rest of the states lies in shells that aren't named, such as most elements' outer s, or in no orbital, as between the atoms. Most metals' empty p shells aren't projected on, so their neighbours' counts and shares take in part of that weight.", "These states are calculated without spin–orbit coupling, which would split Ir 5d and Pt 5d."], "caution": "The crystal's structure or ground state is in some doubt; see the notes after the results.", "structure": {"cell": {"a": 8.754, "b": 3.918, "c": 7.8, "beta": 116.7}, "sites": [["Ir", "2a", 0, 0, 0], ["Pt", "4i", 0.2461, 0, 0.8717], ["Pt", "4i", 0.2496, 0, 0.3762], ["Pt", "4i", 0.499, 0, 0.7504], ["Zn", "2c", 0, 0, 0.5]], "relaxed_in": "r²SCAN", "starting_structure": "a calculated one from the Alexandria database"}, "values": {"filled_shells": {"Ir 5d": {"electrons_per_atom": 7.9, "centre_eV": -3.22, "lower_mark_eV": -6.3, "upper_mark_eV": -0.5}, "Pt 5d": {"electrons_per_atom": 9.0, "centre_eV": -3.52, "lower_mark_eV": -6.3, "upper_mark_eV": -0.8}, "Zn 3d": {"electrons_per_atom": 10.0, "centre_eV": -7.27, "lower_mark_eV": -7.6, "upper_mark_eV": -5.9}}, "states_at_the_fermi_level_per_eV_per_atom": 1.19, "mean_states_per_eV_per_atom_in_ranges_from_the_fermi_level": {"−1.5 to 0 eV": 1.05, "−0.3 to 0 eV": 1.3, "0 to 0.3 eV": 1.04, "0 to 1.5 eV": 0.55}, "shares_at_the_fermi_level_percent": {"Pt 5d": 73, "Ir 5d": 20, "the rest": 6}, "states_at_the_fermi_level_per_eV_per_atom_of_its_element": {"Ir 5d": 1.9, "Pt 5d": 1.17, "Zn 3d": 0.016}}, "ground_state": {"method": "r²SCAN", "program": "our DFT code", "energy_above_hull_meV_per_atom": 87, "magnetic_order": "ferromagnetic", "kind_of_order_is_decided_in_this_method": false}, "notes_on_the_results": {"notes": ["Within 1.5 eV of the Fermi level the density of states, per eV and atom and averaged over about 0.1 eV, is highest (1.32) at −0.20 eV. Within 1.5 eV of the Fermi level it is lowest (0.28) at the upper end of that range.", "The remaining notes are on the crystal's structure and ground state.", "The magnetic order is undecided, since the lowest states are too close to rank with confidence. DFT often gives a metal weak moments that the real one lacks, so this one's may not be real.", "Spin–orbit coupling takes the ground state's largest spin moment from 0.31 to 0.12 μB."]}, "run_times": {"this_property": ["Our DFT code, r²SCAN single point with density of states (8 atoms, 10×10×10 k-mesh, 19×19×19 k-mesh for the density of states, spin-polarised): 2.9 min on 16 vCPUs (AMD EPYC)."]}}